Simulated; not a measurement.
{"formula": "SiAs", "space_group": "R-3m", "property": "orbital make-up of the electronic states", "method": {"name": "r²SCAN+rVV10, with Löwdin's projections of the states", "program": "our DFT code", "known_error": "In our tests on 61 crystals, our DFT code and VASP agreed within 0.05 eV on a centre and 1 point on a share nine times in ten, but another choice of orbitals often changes a share by 10 to 60% of itself, and typically moves a centre by 0.1 eV, or by 0.3 for an early metal's d and 0.7 for a metal's p."}, "notes": ["Our DFT code projects the states on free atoms' orbitals, made orthogonal by Löwdin's method, and our own script averages over energy, so counts and shares are approximate.", "A shell's centre is the mean energy of the middle 80% of its filled states, over all its element's atoms, and its marks are the means around their 10% and 90% points. Its count includes its share of the bonds, so a formally empty shell has one too.", "Energies are from the valence-band top, and states are counted down to −17 eV. A shell may have gaps between its marks, so its centre is a mean and needn't be a level. Weight in a distant band can pull a mark far out, and the centre too.", "The shares of the highest filled and the lowest empty state are means over any states that are degenerate with them. Those within 0.3 eV can differ, since a flatter band nearby can outweigh that state."], "caution": "Some of these results are doubtful; see the notes after them.", "structure": {"cell": {"a": 3.675, "c": 23.364}, "sites": [["Si", "6c", 0, 0, 0.0497], ["As", "6c", 0, 0, 0.2378]], "relaxed_in": "r²SCAN+rVV10", "starting_structure": "a calculated one from the Alexandria database"}, "values": {"filled_shells": {"Si 3p": {"electrons_per_atom": 2.6, "centre_eV": null, "lower_mark_eV": null, "upper_mark_eV": -2.1}, "As 4s": {"electrons_per_atom": 1.6, "centre_eV": -11.18, "lower_mark_eV": -13.7, "upper_mark_eV": -4.1}, "As 4p": {"electrons_per_atom": 3.5, "centre_eV": -3.76, "lower_mark_eV": -8.0, "upper_mark_eV": -1.7}}, "shares_within_0.3_eV_of_the_valence_band_top_percent": {"As 4p": 66, "Si 3p": 21, "As 4s": 7, "the rest": 6}, "shares_within_0.3_eV_of_the_conduction_band_bottom_percent": {"Si 3p": 37, "As 4p": 29, "As 4s": 9, "the rest": 26}, "shares_of_the_highest_filled_state_percent": {"As 4p": 70, "Si 3p": 18, "As 4s": 6, "the rest": 6}, "shares_of_the_lowest_empty_state_percent": {"As 4p": 41, "As 4s": 4, "Si 3p": 1, "the rest": 53}}, "ground_state": {"method": "r²SCAN+rVV10", "program": "our DFT code", "energy_above_hull_meV_per_atom": 15, "magnetic_order": "none"}, "notes_on_the_results": {"notes": ["Part of Si 3p lies far down, among the s bands, which pull its lower mark down to −11.7 eV, and can pull its centre too, which comes out at −5.14 eV, so neither is given as a value.", "The rest of the states lies in shells that aren't named, such as most elements' outer s, or in no orbital, as between the atoms. At the lowest empty state it is so large that the named shells are a poor description.", "The remaining notes are on the crystal's structure and ground state.", "The crystal's relaxation began in space group C2/m with 4 atoms in the primitive cell, and ended within 0.03 Å of the higher symmetry of space group R-3m.", "The crystal lies 15 meV per atom above another structure of this formula, one built by analogy with a form of SiP, in space group Cmc2_1.", "At its size, the gap in r²SCAN+rVV10 is typically 20 to 40% too narrow, by our tests, and can be under half the real one."]}, "run_times": {"this_property": ["Our DFT code, r²SCAN+rVV10 single point with density of states (4 atoms, 9×9×9 k-mesh, 18×18×18 k-mesh for the density of states): 9 s on 16 vCPUs (AMD EPYC)."]}}